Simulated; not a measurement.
{"film": "amorphous In–Sn oxide (In:Sn = 9:1)", "defect": "one added H", "series": "Added H atoms in amorphous In–Sn oxide (In:Sn = 9:1), from site to site", "method": "Plane-wave PAW DFT in our DFT code, at the one k-point (¼, ¼, ¼) and at the film's own fixed lattice. r²SCAN found the structures, with the middle of a smooth cutoff at 330 eV in the searches and then at 540 eV. HSE06, DD-PBE0 and HISS are single points at those structures, at 510 eV. DD-PBE0 has 1/ε∞ = 0.242 of exact exchange, by the film's calculated ε∞, and HISS is a double range-separated hybrid. An even number of electrons was relaxed without spin, and then tested for a lower magnetic state in r²SCAN, but in the hybrids only at saddles with a narrow gap. \"HSE06, relaxed\" is no single point, but has each structure converged again in HSE06. At each charge DFT relaxed starting structures about the site, and for a full shell that stayed there a learned potential proposed more. The lowest form at the site was taken, which needn't be the lowest in the cell. Where hops were searched, it then settled, step by step, into any lower minimum that it reaches with its electrons kept, either over less than 0.2 eV or, if that minimum is no hop away, by a way no higher than its lowest hop. Values are for the settled form unless they say otherwise. H was searched throughout one sphere, of radius 3.5 Å about an O, so its forms lie at different places. At +1 it's a hydroxyl. At −1 it was searched as H⁻ on metal, and separately as a hydroxyl beside two electrons that metals trap within 4.2 Å of the H, and a level takes the lower of those in each method unless it says otherwise. That second search mostly began by drawing two metals together as the O between them made way, or by making room for a lone pair on any Sn, Sb or Ge. It had no learned potential, hops or settling, so how fast its form arises is unknown, and charge 0 wasn't started from it. A hop moves an O or H by over 1.5 Å to another site, or changes what an H is bonded to. It keeps any trapped electrons at every minimum and saddle on its way, and in r²SCAN has a barrier back of at least 0.15 eV. Its barrier is r²SCAN's highest saddle over the start, with no zero-point energy or correction for images. Where it has several, those within 0.1 eV of that one were tested too, and some lower ones, as where its prefactor is large. Its rate adds the waiting time over any of them that lengthens the wait by a quarter or more in some method. An untested one may still be the slowest. A rate is along that one way, and counts no time in any minimum but the start. A hop's end may fall further. A single hop may be undone, so these aren't the activation energies of diffusion. Climbing-image nudged elastic bands (NEBs) ran towards the likeliest neighbouring minima. A saddle was sought at each hump, and any that converged was relaxed down both sides, until saddles, or NEBs with no hump, joined the two ends, or a few rounds had run. The lowest hops found are given, with each sort of end in turn. Rates are from harmonic transition-state theory with quantum modes and no thermal expansion, times Skodje and Truhlar's tunnelling factor for a parabolic barrier. A prefactor is one saddle's rate divided by exp(−barrier/kT), so it includes the zero-point energy, which the barrier leaves out. Every method's rate has r²SCAN's prefactor, in which any other mode within 15 cm⁻¹ of zero counts as 15. The modes are the whole cell's, at the lower cutoff. Structures and charges are r²SCAN's. A metal counts as bonded to O and to H within 2.65 and 2.45 Å for In and 2.6 and 2.35 Å for Sn. A bond to O is broken or made if it passes that by 0.15 Å on both sides. Coordinates are in Å from the O, the vacant site, the H or the middle of two H.", "film's_making": "The film is modelled by 6 cubic and periodic cells of 153 atoms, with no surface and no hydrogen of their own. They're fully oxidised (In at +3, Sn at +4), so no cation dopes them, and they have no carriers. A learned potential cooled each from a melt, at 30 K/ps from 1,900 to 700 K, at no pressure. Its cations began mixed at random, and cells so small can't show whether they would separate. 6 more of this film's cells were dropped for beginning to crystallise. r²SCAN relaxed the cells to zero pressure, though a cube keeps a shear stress, mostly of 1 to 2 GPa, and aged them: it put a vacancy (neutral, and +2) or a proton at each O, or a hydride beside each metal atom, relaxed, undid that and relaxed again, and kept forms that were over 0.04 eV lower with no O–O or metal–metal bond. A wider search can still find lower ones. A sputtered or ALD film isn't made so, and its structure may differ.", "known_errors": "A random sample of defects was repeated, across some tens of amorphous oxides of In or Sn with various other cations. At the same structures, 55 r²SCAN barriers differed in VASP by 0.04 eV (root mean square; 5% of their mean). Against the RPA at the same structures, 227 barriers differed by 14% of their mean in r²SCAN, 8% in HSE06, 7% in DD-PBE0 and 18% in HISS (root mean squares). On average r²SCAN's were 7% lower, and HISS's 7% higher. The following tests are of the same methods in amorphous In–Ga–Zn oxides, and not in this film. At 34 sites r²SCAN's search was repeated with twice the effort and another seed. Of their 50 lowest barriers, 37 stayed within 0.05 eV. The rest moved by a median of 24%, and three several-fold, mostly as the defect began in another form. At the full cutoff and with opposite finite differences, 12 hops' r²SCAN prefactors moved by 0.08 of a decade (root mean square; 20%), but the harmonic approximation itself wasn't tested. Converged again in cells eight times as large, in r²SCAN at the lower cutoff, 61 barriers moved by 0.10 eV (root mean square; 12% of their mean), and most where the defect rearranges the film widely. Nine more had saddles whose filled level lay over r²SCAN's conduction edge or within 0.3 eV of it, and at least four of those ionised. Even with their electrons kept at the defect, the nine fell by 25% on average (17% in HSE06 at those structures), and two by over 75%. ", "lab_check": "Nothing that this method gives for defects in this film has been checked against measurements. Against six measured amorphous oxides with Sn or Mg, HSE06's gaps were on average 31% too narrow, and HISS's and DD-PBE0's 12 and 15% off (root mean squares). What follows is of the same method in oxides of In, Ga and Zn alone. We found no measurement of single hops in a film, or of H⁻'s, so only H⁺'s long-range diffusion was tested. For H⁺ in crystalline In₂O₃, HSE06's diffusivity at 450 °C was 6 times the measured one, within our bar of 30 times, but its activation energy was 44% (0.21 eV) too high, which misses our bar of 25%. In amorphous InGaZnO₄, HSE06's diffusivity (a geometric mean of eight cells) was off from four measured ones by a factor of 12 (from the logarithms' root mean square), within the bar of 30, being about 12 times too low at 100 °C and 19 times too high at 400. Its activation energy was 54% (0.44 eV) over the slope through those four, which misses the bar of 25%, and the other methods' were 46 to 68% over. The search was widened after the first comparison, in which HSE06 had a factor of 14 and 61%. The four are from one study, by way of a later paper's figure, of films rich in H whose ratio we took to be 1:1:1, and don't lie on one line: deuterium's slope up to 200 °C is 0.89 eV, and H's from 300 °C is 1.29. In crystalline ZnO, where we set no bar as measured slopes disagree, HSE06's diffusivity at 300 °C was about 85 times two measured ones, which traps may lower. Models of films' anneals and transistors' drift that were built on like calculations have missed their tests against measurements.", "cell": {"atoms": "In54 Sn6 O93", "side_Å": 12.59, "film's_density_g/cm³": 6.94}, "site": "cell 2, site 69, an O that was chosen at random, apart from its cell's others", "charges": [{"charge": "+1", "start": {"hydrogen_is": "a hydroxyl", "hydrogen": [{"nearest_O_Å": 0.981, "next_O_Å": 1.84, "between_those_O_Å": 2.6, "nearest_O's_metals": "In at 2.13 Å (6 O), In at 2.27 Å (7 O), In at 2.41 Å (6 O)", "Bader_charge_e": 0.59}]}, "search": "30 relaxations at neighbouring places, 50 NEBs and 56 saddles", "hops": [{"hop": "the proton moves to another O", "saddles_on_the_way": 2, "at_the_highest": "H turns on its O", "H_moves_Å": [2.49], "film's_change": {"furthest_move": "In by 0.91 Å", "move_over_0.5_Å": "1 In and 3 O", "bonds_broken": "2 In–O", "bonds_made": "2 In–O"}, "saddle": {"its_unstable_mode_moves_most": "H", "hydrogen": [{"nearest_O_Å": 0.968, "next_O_Å": 2.27, "between_those_O_Å": 3.17, "nearest_O's_metals": "In at 2.13 Å (6 O), In at 2.31 Å (6 O)", "Bader_charge_e": 0.56}], "atoms_within_3.5_Å_of_the_moving_H_xyz": "H 0.00 0.00 0.00; O -0.09 0.96 -0.08; O 1.13 -1.96 0.14; O -1.96 -1.27 0.38; In -0.41 -2.05 -1.23; In 0.07 1.40 2.00; In 0.52 1.39 -2.26; O -0.39 -0.53 -2.64; O 2.28 0.31 -1.63; O 0.22 -0.85 2.71; O -1.95 1.16 2.44; In 3.00 -1.41 -0.44", "imaginary_wavenumber_cm⁻¹": 288}, "end": {"hydrogen_is": "a hydroxyl", "hydrogen": [{"nearest_O_Å": 0.983, "next_O_Å": 1.72, "between_those_O_Å": 2.69, "nearest_O's_metals": "In at 2.19 Å (6 O), In at 2.34 Å (6 O), In at 2.36 Å (6 O)", "Bader_charge_e": 0.59}]}, "end_over_the_start_eV": {"r²SCAN": -0.05, "HSE06": -0.14, "DD-PBE0": -0.13, "HISS": -0.28}, "barrier_eV": {"r²SCAN": 0.2, "HSE06": 0.07, "DD-PBE0": 0.08, "HISS": -0.12}, "barrier's_range_across_methods": {"eV": 0.32, "percent_of_their_mean": 551}, "zero-point_change_eV": 0.05, "other_saddles_that_slow_it": [{"over_r²SCAN's_highest_eV": {"r²SCAN": -0.12, "HSE06": -0.01, "DD-PBE0": -0.02, "HISS": 0.14}, "imaginary_wavenumber_cm⁻¹": 88, "zero-point_change_eV": 0.0, "prefactor_THz": {"100 °C": 7.0, "250 °C": 7.2, "400 °C": 7.3}}], "rates": {"100 °C": {"prefactor_THz": 0.13, "log10_of_the_rate_per_second": {"r²SCAN": 8.4, "HSE06": 10.2, "DD-PBE0": 10.0}, "range_in_decades": 1.8, "H's_rate_over_D's": 1.3}, "250 °C": {"prefactor_THz": 0.17, "log10_of_the_rate_per_second": {"r²SCAN": 9.3}, "H's_rate_over_D's": 1.2}, "400 °C": {"prefactor_THz": 0.2, "log10_of_the_rate_per_second": {"r²SCAN": 9.8}, "H's_rate_over_D's": 1.2}}, "notes": ["No rate is given where the highest saddle counted, with its zero-point energy, is under 2kT, or where it would pass kT/h, as the theory then fails.", "Its rates, and H's over D's (in r²SCAN), count the other saddle given too, while the barrier and the prefactor beside them are those of r²SCAN's highest alone. A height over it is from single points at both saddles, as the search left them, with spin tested only at a narrow gap."]}, {"hop": "the proton moves to another O", "saddles_on_the_way": 2, "H_moves_Å": [2.72], "film's_change": {"furthest_move": "O by 1.83 Å", "move_over_0.5_Å": "7 O and 2 In", "bonds_broken": "7 In–O", "bonds_made": "5 In–O and 1 Sn–O"}, "saddle": {"its_unstable_mode_moves_most": "H", "hydrogen": [{"nearest_O_Å": 1.205, "next_O_Å": 1.22, "between_those_O_Å": 2.43, "nearest_O's_metals": "In at 2.10 Å (6 O), In at 2.15 Å (6 O)", "Bader_charge_e": 0.61}], "atoms_within_3.5_Å_of_the_moving_H_xyz": "H 0.00 0.00 0.00; O 0.08 0.84 0.86; O -0.03 -0.82 -0.91; In 1.88 -0.72 -1.56; In -1.17 2.36 -0.02; In 2.00 1.69 0.79; In -2.04 -0.82 1.68; In -1.51 -0.66 -2.37; O -2.69 -1.23 -0.36; O -0.03 -1.10 2.79; O -2.07 1.37 -1.83; O -2.81 1.28 0.86; O 0.86 3.00 -0.71; O 2.36 -2.30 -0.20; In 1.92 -1.88 2.00; O 3.20 0.79 -0.82; O 2.96 -0.09 1.80", "imaginary_wavenumber_cm⁻¹": 710}, "end": {"hydrogen_is": "a hydroxyl", "hydrogen": [{"nearest_O_Å": 0.973, "next_O_Å": 2.07, "between_those_O_Å": 2.61, "nearest_O's_metals": "In at 2.13 Å (6 O), Sn at 2.22 Å (6 O), In at 2.49 Å (6 O)", "Bader_charge_e": 0.58}]}, "end_over_the_start_eV": {"r²SCAN": 0.22, "HSE06": 0.11, "DD-PBE0": 0.12, "HISS": -0.03}, "barrier_eV": {"r²SCAN": 0.48, "HSE06": 0.34, "DD-PBE0": 0.35, "HISS": 0.23}, "barrier's_range_across_methods": {"eV": 0.25, "percent_of_their_mean": 71}, "zero-point_change_eV": -0.07, "other_saddles_that_slow_it": [{"over_r²SCAN's_highest_eV": {"r²SCAN": -0.06, "HSE06": -0.05, "DD-PBE0": -0.05, "HISS": -0.05}, "imaginary_wavenumber_cm⁻¹": 54, "zero-point_change_eV": 0.05, "prefactor_THz": {"100 °C": 0.49, "250 °C": 0.61, "400 °C": 0.66}}], "rates": {"100 °C": {"prefactor_THz": 210.0, "log10_of_the_rate_per_second": {"r²SCAN": 6.0, "HSE06": 7.7, "DD-PBE0": 7.6, "HISS": 9.3}, "range_in_decades": 3.3, "H's_rate_over_D's": 1.1}, "250 °C": {"prefactor_THz": 87.0, "log10_of_the_rate_per_second": {"r²SCAN": 7.7, "HSE06": 9.0, "DD-PBE0": 8.9, "HISS": 10.1}, "range_in_decades": 2.3, "H's_rate_over_D's": 1.1}, "400 °C": {"prefactor_THz": 54.0, "log10_of_the_rate_per_second": {"r²SCAN": 8.7, "HSE06": 9.6, "DD-PBE0": 9.6, "HISS": 10.5}, "range_in_decades": 1.8, "H's_rate_over_D's": 1.1}}, "notes": ["Its rates, and H's over D's (in r²SCAN), count the other saddle given too, while the barrier and the prefactor beside them are those of r²SCAN's highest alone. A height over it is from single points at both saddles, as the search left them, with spin tested only at a narrow gap."]}, {"hop": "the proton moves to another O", "saddles_on_the_way": 2, "at_the_highest": "H turns on its O", "H_moves_Å": [2.62], "film's_change": {"furthest_move": "O by 0.34 Å"}, "saddle": {"its_unstable_mode_moves_most": "H", "hydrogen": [{"nearest_O_Å": 0.96, "next_O_Å": 2.08, "between_those_O_Å": 3.02, "nearest_O's_metals": "In at 2.14 Å (6 O), In at 2.19 Å (6 O), In at 2.40 Å (6 O)", "Bader_charge_e": 0.56}], "atoms_within_3.5_Å_of_the_moving_H_xyz": "H 0.00 0.00 0.00; O 0.94 0.08 0.19; O -1.86 -0.50 -0.79; O -0.01 0.71 -2.18; In -1.41 1.69 -0.67; O -1.59 0.97 1.47; In -1.83 -1.22 1.20; In 1.66 -1.58 1.43; In 1.90 -0.25 -1.98; In 2.13 1.78 0.73; O -0.18 -1.90 2.16; O 2.12 -2.00 -0.82; In -1.06 -1.06 -2.79", "imaginary_wavenumber_cm⁻¹": 237}, "end": {"hydrogen_is": "a hydroxyl", "hydrogen": [{"nearest_O_Å": 1.062, "next_O_Å": 1.41, "between_those_O_Å": 2.46, "nearest_O's_metals": "In at 2.14 Å (6 O), In at 2.18 Å (6 O), In at 2.36 Å (6 O)", "Bader_charge_e": 0.61}]}, "end_over_the_start_eV": {"r²SCAN": 0.13, "HSE06": 0.12, "DD-PBE0": 0.12, "HISS": 0.13}, "barrier_eV": {"r²SCAN": 0.66, "HSE06": 0.43, "DD-PBE0": 0.44, "HISS": 0.16}, "barrier's_range_across_methods": {"eV": 0.5, "percent_of_their_mean": 118}, "zero-point_change_eV": 0.06, "rates": {"100 °C": {"prefactor_THz": 0.15, "log10_of_the_rate_per_second": {"r²SCAN": 2.3, "HSE06": 5.4, "DD-PBE0": 5.2, "HISS": 9.0}, "range_in_decades": 6.7, "H's_rate_over_D's": 1.2}, "250 °C": {"prefactor_THz": 0.2, "log10_of_the_rate_per_second": {"r²SCAN": 5.0, "HSE06": 7.2, "DD-PBE0": 7.0, "HISS": 9.8}, "range_in_decades": 4.8, "H's_rate_over_D's": 1.2}, "400 °C": {"prefactor_THz": 0.24, "log10_of_the_rate_per_second": {"r²SCAN": 6.5, "HSE06": 8.2, "DD-PBE0": 8.1, "HISS": 10.2}, "range_in_decades": 3.7, "H's_rate_over_D's": 1.2}}, "notes": ["In HISS there is little or no barrier back, so the end wouldn't last."]}], "notes": ["It also shifts to and from a neighbouring place, over less than 0.2 eV and with too low a barrier back to count as a hop.", "The search also has a saddle that r²SCAN converged from a structure to which HSE06 had carried a higher one.", "At the start, relaxing in HSE06 led to another structure, with a move of 0.5 Å, so that has no value."]}, {"charge": "−1", "start": {"hydrogen_is": "H on metal", "hydrogen": [{"nearest_O_Å": 2.263, "its_metals": "In at 1.77 Å (5 O), In at 2.25 Å (6 O)", "Bader_charge_e": -0.42}]}, "search": "63 relaxations at neighbouring places, 22 NEBs and 26 saddles", "ionising": "It can give electrons to the conduction band, as it becomes a hydroxyl. In r²SCAN the lowest such way found has its top 0.58 eV over the start. That is only an upper bound, and has no rate, since the band lies well over its true edge at this k-point.", "hops": [{"hop": "H moves among the metals", "saddles_on_the_way": 1, "H_moves_Å": [1.77], "film's_change": {"furthest_move": "In by 1.26 Å", "move_over_0.5_Å": "5 In and 6 O", "bonds_broken": "9 In–O", "bonds_made": "5 In–O"}, "saddle": {"its_unstable_mode_moves_most": "H", "hydrogen": [{"nearest_O_Å": 2.46, "its_metals": "In at 1.88 Å (5 O), In at 2.43 Å (4 O)", "Bader_charge_e": -0.46}], "atoms_within_3.5_Å_of_the_moving_H_xyz": "H 0.00 0.00 0.00; In 0.90 -0.09 -1.64; In 0.73 -1.20 1.98; O -0.71 1.77 1.55; In 1.23 2.18 0.83; O 1.98 -1.74 -0.65; O 2.02 0.44 1.85; O 2.39 1.20 -0.80; O -0.45 -1.53 -2.30; In -2.71 -0.06 1.30; O -1.13 -0.60 2.79; O -2.96 -0.61 -0.74; In 0.44 -3.17 -1.11; In 3.35 -0.37 0.48", "imaginary_wavenumber_cm⁻¹": 144}, "end": {"hydrogen_is": "H on metal", "hydrogen": [{"nearest_O_Å": 2.433, "its_metals": "In at 1.77 Å (4 O)", "Bader_charge_e": -0.4}]}, "end_over_the_start_eV": {"r²SCAN": 0.34, "HSE06": 0.24, "DD-PBE0": 0.24, "HISS": 0.15, "HSE06, relaxed": 0.25}, "barrier_eV": {"r²SCAN": 0.5, "HSE06": 0.4, "DD-PBE0": 0.41, "HISS": 0.3, "HSE06, relaxed": 0.42}, "barrier's_range_across_methods": {"eV": 0.2, "percent_of_their_mean": 49}, "zero-point_change_eV": 0.01, "rates": {"100 °C": {"prefactor_THz": 0.63, "log10_of_the_rate_per_second": {"r²SCAN": 5.0, "HSE06": 6.4, "DD-PBE0": 6.3, "HISS": 7.7, "HSE06, relaxed": 6.1}, "range_in_decades": 2.7, "H's_rate_over_D's": 1.4}, "250 °C": {"prefactor_THz": 0.58, "log10_of_the_rate_per_second": {"r²SCAN": 6.9, "HSE06": 7.9, "DD-PBE0": 7.9, "HISS": 8.8, "HSE06, relaxed": 7.7}, "range_in_decades": 1.9, "H's_rate_over_D's": 1.3}, "400 °C": {"prefactor_THz": 0.55, "log10_of_the_rate_per_second": {"r²SCAN": 8.0, "HSE06": 8.8, "DD-PBE0": 8.7, "HISS": 9.5, "HSE06, relaxed": 8.6}, "range_in_decades": 1.5, "H's_rate_over_D's": 1.2}}}, {"hop": "from H on metal to a hydroxyl", "saddles_on_the_way": 1, "H_moves_Å": [3.43], "film's_change": {"furthest_move": "In by 1.23 Å", "move_over_0.5_Å": "2 In and 2 O", "bonds_broken": "5 In–O", "bonds_made": "6 In–O"}, "saddle": {"its_unstable_mode_moves_most": "H", "hydrogen": [{"nearest_O_Å": 1.47, "its_metals": "In at 1.87 Å (5 O), In at 1.97 Å (5 O)", "Bader_charge_e": -0.12}], "atoms_within_3.5_Å_of_the_moving_H_xyz": "H 0.00 0.00 0.00; O 1.30 -0.53 -0.45; In -1.07 -1.40 -0.60; In -0.76 0.90 1.58; In 2.07 -1.10 1.37; O 0.30 -0.96 2.56; O 0.34 1.71 -2.33; O 1.37 1.32 2.21; O -1.77 -0.12 -2.38; In 2.41 0.99 -1.45; O -1.91 2.31 0.20; O -0.34 -3.03 0.66; O 0.10 -2.24 -2.24; In -1.70 1.95 -1.91; In 0.24 -0.34 -3.34; O -2.65 0.34 2.24", "imaginary_wavenumber_cm⁻¹": 1116}, "end": {"hydrogen_is": "a hydroxyl", "hydrogen": [{"nearest_O_Å": 0.976, "next_O_Å": 2.21, "between_those_O_Å": 2.84, "nearest_O's_metals": "In at 2.13 Å (6 O), In at 2.24 Å (6 O), In at 2.61 Å (5 O)", "Bader_charge_e": 0.58}], "trapped_electrons": {"of_the_highest_filled_level": "In with 5 O has 23% (and gains 0.70 e), In with 5 O has 10% (and gains 0.29 e)", "closest_of_those_metals": "In–In at 2.93 Å, against 3.10 in the perfect film"}}, "end_over_the_start_eV": {"r²SCAN": 0.22, "HSE06": 0.06, "DD-PBE0": 0.08, "HISS": 0.13, "HSE06, relaxed": 0.09}, "barrier_eV": {"r²SCAN": 1.41, "HSE06": 1.42, "DD-PBE0": 1.43, "HISS": 1.56, "HSE06, relaxed": 1.47}, "barrier's_range_across_methods": {"eV": 0.16, "percent_of_their_mean": 11}, "zero-point_change_eV": -0.04, "rates": {"100 °C": {"prefactor_THz": 14.0, "log10_of_the_rate_per_second": {"HSE06": -6.0, "DD-PBE0": -6.1, "HISS": -8.0, "HSE06, relaxed": -6.7}, "range_in_decades": 2.0, "H's_rate_over_D's": 2.7}, "250 °C": {"prefactor_THz": 7.0, "log10_of_the_rate_per_second": {"HSE06": -0.8, "DD-PBE0": -0.9, "HISS": -2.2, "HSE06, relaxed": -1.3}, "range_in_decades": 1.4, "H's_rate_over_D's": 1.9}, "400 °C": {"prefactor_THz": 5.3, "log10_of_the_rate_per_second": {"HSE06": 2.1, "DD-PBE0": 2.1, "HISS": 1.0, "HSE06, relaxed": 1.7}, "range_in_decades": 1.1, "H's_rate_over_D's": 1.7}}, "notes": ["At the saddle, in r²SCAN, the highest filled level lies over the conduction edge or within 0.3 eV of it, so in a larger cell the band may take its electrons.", "At the end, in r²SCAN and HSE06, the highest filled level lies over the conduction edge or within 0.3 eV of it, so in a larger cell the band may take its electrons."]}]}], "note_on_the_runs": "A run of rough relaxations has up to four, with the time of all and the steps of the longest.", "run_times": ["rough r²SCAN relaxations of a search, in our DFT code, 27 runs (154 atoms): 167 to 1,857 s each on 4 vCPUs (AMD EPYC, Intel Xeon).", "rough r²SCAN bands, with their saddles and descents, in our DFT code, 72 runs (154 atoms): 142 to 4,564 s each on 4 vCPUs (AMD EPYC, Intel Xeon).", "r²SCAN saddle search and single point, in our DFT code, 7 runs (154 atoms): 314 to 528 s each on 8 vCPUs (Intel Xeon).", "HSE06 saddle search and single point, in our DFT code, 6 runs (154 atoms): 27 to 52 s each on one H100.", "a rough r²SCAN saddle and its descents, in our DFT code (154 atoms): 570 s on 4 vCPUs (AMD EPYC).", "single points in HSE06, DD-PBE0, HISS, with the search for lower states, in our DFT code, 10 runs (154 atoms): 35 to 59 s each on one H100.", "r²SCAN relaxation and single point, in our DFT code, 5 runs (154 atoms): 150 to 439 s each on 8 vCPUs (AMD EPYC, Intel Xeon).", "HSE06 relaxation and single point, in our DFT code, 5 runs (154 atoms): 21 to 28 s each on one H100.", "the whole cell's rough r²SCAN force constants, by finite differences, in our DFT code, 9 runs (154 atoms): 156 to 206 s each on one H100.", "single points in r²SCAN, HSE06, DD-PBE0, HISS, with the search for lower states, in our DFT code, 5 runs (154 atoms): 37 to 44 s each on one H100."]}